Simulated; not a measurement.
{"formula": "C20H16F8I4O4", "space_group": "P-1", "property": "Bader charges", "method": {"name": "r²SCAN+rVV10, with Bader's analysis of the density", "program": "our DFT code", "known_error": "In our tests on over 100 crystals, our DFT code's and VASP's mean charges of an element differed by 0.01 e in the median, and by about 0.3 e at most, in perchlorates, where our DFT code's match a calculation with all the electrons."}, "notes": ["Sites are numbered by element in the order of the structure's list, and are given only where an element's atoms differ by 0.05 e or more.", "A Bader charge is not an oxidation state: in a salt it's usually smaller, and in an alloy it also counts how the atoms share the space.", "Our own script averages the atoms' charges, and gives any maximum of the density on a bond between two like atoms of a non-metal or metalloid to those atoms.", "The values leave out spin–orbit coupling.", "The remaining notes are on the crystal's structure and ground state.", "In a crystal of molecules, the gap in r²SCAN+rVV10 was typically 35 to 45% narrower than by G₀W₀ in our tests."], "structure": {"cell": {"a": 7.831, "b": 8.091, "c": 10.406, "alpha": 77.54, "beta": 80.06, "gamma": 91}, "sites": [["C", "2i", 0.0417, 0.2199, 0.4414], ["C", "2i", 0.1419, 0.5909, 0.6686], ["C", "2i", 0.1959, 0.2287, 0.5089], ["C", "2i", 0.2315, 0.4957, 0.5691], ["C", "2i", 0.2675, 0.9694, 0.9889], ["C", "2i", 0.3065, 0.1445, 0.9642], ["C", "2i", 0.3257, 0.8827, 0.8896], ["C", "2i", 0.4019, 0.2267, 0.841], ["C", "2i", 0.419, 0.9667, 0.7665], ["C", "2i", 0.457, 0.1393, 0.7421], ["H", "2i", 0.0538, 0.1177, 0.3862], ["H", "2i", 0.0763, 0.8081, 0.4816], ["H", "2i", 0.1337, 0.5156, 0.7703], ["H", "2i", 0.2156, 0.7099, 0.6607], ["H", "2i", 0.209, 0.5522, 0.4683], ["H", "2i", 0.2219, 0.1001, 0.5583], ["H", "2i", 0.3114, 0.282, 0.4351], ["H", "2i", 0.3718, 0.4992, 0.5686], ["O", "2i", 0.0315, 0.3773, 0.3513], ["O", "2i", 0.1624, 0.3245, 0.6092], ["I", "2i", 0.1131, 0.8293, 0.1644], ["I", "2i", 0.2188, 0.2914, 0.1016], ["F", "2i", 0.2934, 0.7161, 0.9086], ["F", "2i", 0.4419, 0.3933, 0.8126], ["F", "2i", 0.4546, 0.7803, 0.3769], ["F", "2i", 0.4721, 0.8831, 0.6707]], "relaxed_in": "r²SCAN+rVV10", "starting_structure": "a measured one from the Crystallography Open Database"}, "values": {"mean_charges_e": {"C": 0.42, "H": 0.04, "O": -1.13, "I": 0.26, "F": -0.68}, "charges_of_unlike_sites_e": {"C1": 0.49, "C2": 0.5, "C3": 0.51, "C4": 0.49, "C5": -0.17, "C6": -0.16, "C7": 0.63, "C8": 0.63, "C9": 0.62, "C10": 0.63}, "mean_basin_volumes_Å3": {"C": 8.1, "H": 6.7, "O": 12.7, "I": 43.4, "F": 16.0}}, "ground_state": {"method": "r²SCAN+rVV10", "program": "our DFT code", "energy_above_hull_meV_per_atom": 384, "magnetic_order": "none"}, "notes_on_the_results": {"notes": ["The remaining notes are on the crystal's structure and ground state.", "Its volume ends 7% smaller than in the measured structure from which it began. The calculation leaves out thermal and zero-point expansion."]}, "run_times": {"this_property": ["Our DFT code, r²SCAN+rVV10 single point with Bader charges (52 atoms, 75 k-points): 76 s on 16 vCPUs (Intel Xeon)."]}}